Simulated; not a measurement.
{"material": "amorphous SiO₂/largely crystalline HfO₂ with an oxide layer of 50% La and 50% Zr", "family": "dipole layers between amorphous silica and largely crystalline hafnia", "design": {"dopant": "Zr", "codopant": "La", "share": 50}, "added_cations_1e14_per_cm2": {"La": 3.63, "Zr": 3.63}, "method": "Learned potentials made this structure. NEP89 quenched the two films, and PET-MAD relaxed them, and then, with every mass set to 25 u, melted the middle of the stack at 5000 K, held it at 3200 K for 4.5 ps, cooled it to 1400 K in 9 ps and then to 100 K, and relaxed it. r²SCAN at 500 eV (PAW, Γ point, dipole correction) then relaxed it for up to 12 steps, towards 0.12 eV/Å. Atoms tagged 0 stayed where the potentials put them, and those tagged 2 moved as one body. The undoped stacks' and crystalline oxides' values were calculated beforehand in the DFT code, with the same PAW files. A threshold shift is the vacuum step of a blank, which is the same stack with a layer of HfO₂, less this stack's.", "check_against_measurements": "This method missed its check: for six elements, differences between mean shifts were 0.32 V off, where 0.25 was allowed and predicting no change gives 0.44. That supports a large change's direction, and not its size. The other quantities are unchecked. No measured shift was compared for Zr.", "limits": "There is no silicon channel, gate metal or fixed charge, and the layer was put at the interface by hand. The potentials have no explicit long-range electrostatics. PET-MAD's energies favour large dipoles more than r²SCAN's do, so it probably exaggerates differences between layers. The slab's free faces can set its gap. The melt's height is fixed by an assumed volume for each oxide, which the added thickness mostly repeats.", "note": "This is one small glass. Its step scatters from glass to glass by 0.6 to 1.2 V, depending on the layer, so only the mean of many is a prediction. A state's shares are as the DFT code divides it among the atoms, and another division would give other shares.", "zero_of_the_shifts": "The blank only adds HfO₂ to HfO₂, which should shift nothing, yet its vacuum step lies 0.26 ± 0.05 V from that of the stack with no layer, for an unknown cause. So the zero of these shifts is unsure by about that much, and those from the blank were mostly more negative than the measured ones.", "threshold_shift_of_all_cells_V": {"mean": -0.437, "standard_error": 0.067, "cells": 128, "mean_from_the_stack_with_no_layer": -0.173}, "r2SCAN": {"vacuum_step_hafnia_less_silica_eV": -0.96, "slab_gap_eV": 4.227, "highest_filled_state_shares": {"O": 0.96, "Si": 0.0, "Hf": 0.04, "Zr": 0.0, "La": 0.0}, "lowest_empty_state_shares": {"O": 0.34, "Si": 0.01, "Hf": 0.11, "Zr": 0.5, "La": 0.04}, "threshold_shift_V": -0.736, "largest_force_left_eV_per_angstrom": 0.103, "dopants": {"La": {"effective_coordination_number": 4.71, "oxygen_bond_angstrom": 2.383, "share_of_its_oxygens_on_Si": 0.44, "share_of_its_oxygens_on_Hf": 0.44}, "Zr": {"effective_coordination_number": 4.8, "oxygen_bond_angstrom": 2.063, "share_of_its_oxygens_on_Si": 0.47, "share_of_its_oxygens_on_Hf": 0.47}}, "Si_O_Si_bridges": 40, "oxygens_on_one_Si": 16, "O_O_bonds": 0}, "structure_from_the_learned_potentials": {"cell_angstrom": [10.5, 10.5, 29.0], "elements": "O O O O O Si Si O O O O O O O Si O O Si O O O Si Si Si Si O O Si O O O Si O Si O O O O O O O Si O O O Si O Si O O Si Si O O Si O Si O O Si Si O O O Si O Si O O Si O Si O O O O Hf Hf O Hf Hf O O O O O O O O Hf O O Hf Hf O Hf O Hf Hf O O O Hf O Hf Hf O Hf O Hf O O O O Hf O Hf Hf O Hf O Hf O Hf O O O O O O O O O O O O O O O Hf Hf Hf O O O Zr O La O O O O O Zr O La O La O O O La Zr O O Zr", "tags": "0001000011000001111000010111010011111001001001101011111011010011100111102112122122111112222121222111112112221121221212221112111222121122212121121111111111111111111111", "positions_angstrom": [[8.595, 2.858, 5.104], [7.49, 2.323, 7.414], [4.572, 2.184, 7.698], [2.635, 4.497, 12.603], [8.938, 7.068, 8.355], [7.246, 3.088, 6.005], [4.482, 1.883, 6.109], [7.182, 4.684, 6.287], [7.456, 3.587, 11.759], [2.829, 2.429, 9.903], [0.291, 10.341, 7.768], [3.583, 8.041, 5.652], [9.866, 8.601, 6.062], [5.073, 6.066, 6.216], [10.054, 2.414, 5.706], [9.654, 2.17, 11.652], [10.282, 4.519, 11.433], [4.254, 1.947, 9.318], [4.247, 0.342, 9.59], [5.875, 2.416, 5.425], [7.478, 7.368, 6.254], [3.532, 6.531, 6.256], [8.811, 2.454, 8.336], [4.254, 8.22, 11.872], [6.568, 6.095, 6.79], [8.786, 3.57, 9.473], [1.942, 9.387, 10.162], [5.828, 3.382, 11.644], [2.935, 6.519, 7.776], [3.189, 5.158, 10.038], [10.207, 0.818, 5.368], [3.209, 9.513, 6.239], [5.174, 4.887, 11.616], [0.653, 8.853, 10.997], [0.657, 9.486, 12.483], [2.82, 0.554, 17.725], [8.958, 1.117, 9.216], [2.65, 5.409, 5.442], [6.499, 6.269, 8.411], [3.405, 6.846, 12.145], [4.184, 0.282, 5.864], [2.167, 3.931, 5.983], [0.793, 5.563, 9.219], [8.343, 9.506, 7.881], [10.048, 2.59, 7.316], [7.725, 6.763, 9.416], [5.455, 2.619, 10.239], [9.527, 10.202, 8.778], [8.68, 5.853, 10.367], [0.786, 3.398, 5.28], [3.633, 5.349, 11.593], [2.585, 8.172, 16.327], [9.892, 9.418, 10.133], [4.287, 8.386, 10.243], [10.317, 5.882, 10.467], [2.064, 4.099, 7.618], [3.4, 9.484, 9.43], [6.467, 10.07, 16.495], [1.741, 9.798, 5.644], [8.934, 3.508, 11.098], [8.673, 8.107, 7.086], [3.147, 9.31, 7.842], [0.414, 7.243, 11.098], [5.692, 7.992, 12.536], [7.25, 8.184, 12.1], [3.262, 2.797, 5.578], [2.335, 5.307, 8.688], [7.211, 7.851, 10.47], [7.696, 9.699, 12.311], [8.429, 5.698, 17.285], [8.155, 7.193, 13.038], [0.245, 10.005, 6.178], [4.053, 2.74, 23.83], [4.018, 8.643, 15.752], [5.29, 2.763, 20.174], [1.612, 2.739, 23.89], [9.096, 1.021, 19.768], [2.761, 4.488, 23.464], [9.261, 7.988, 21.876], [1.291, 9.846, 18.545], [0.173, 6.238, 22.366], [9.302, 9.744, 23.826], [8.176, 4.096, 17.614], [2.62, 8.296, 17.969], [10.47, 6.214, 20.159], [8.325, 6.243, 18.846], [0.566, 6.805, 14.082], [9.301, 2.743, 23.828], [6.86, 2.741, 23.883], [2.76, 0.988, 23.464], [6.541, 0.991, 22.065], [0.213, 4.2, 14.67], [8.007, 4.49, 23.457], [4.002, 4.476, 19.751], [1.612, 9.737, 23.889], [0.174, 2.74, 22.36], [9.264, 0.997, 21.872], [8.547, 10.337, 16.575], [3.7, 1.109, 19.753], [7.902, 9.765, 20.205], [5.037, 6.288, 20.304], [1.21, 1.281, 13.604], [2.76, 7.987, 23.466], [2.806, 2.846, 19.554], [1.015, 6.241, 18.24], [5.423, 6.241, 22.356], [6.537, 4.491, 22.066], [8.008, 7.99, 23.458], [5.43, 2.295, 16.284], [4.374, 3.069, 14.783], [4.013, 0.991, 21.878], [7.91, 2.862, 19.838], [6.861, 6.241, 23.881], [4.054, 9.743, 23.835], [9.148, 8.091, 19.679], [4.012, 7.994, 21.879], [3.956, 7.958, 19.741], [8.01, 0.991, 23.455], [1.289, 0.99, 22.074], [0.176, 9.738, 22.359], [0.194, 8.101, 18.367], [9.375, 4.297, 19.691], [2.761, 6.044, 19.205], [5.423, 2.74, 22.357], [5.242, 4.449, 18.128], [0.336, 4.372, 18.248], [10.389, 2.617, 20.235], [1.287, 4.491, 22.078], [1.614, 6.238, 23.896], [4.056, 6.241, 23.832], [9.1, 9.042, 15.119], [6.862, 9.741, 23.884], [2.262, 6.547, 16.251], [10.441, 9.832, 20.196], [9.258, 4.496, 21.873], [4.01, 4.494, 21.876], [9.302, 6.24, 23.837], [7.728, 1.024, 18.184], [1.289, 7.985, 22.077], [6.51, 9.726, 18.722], [5.422, 9.741, 22.36], [6.454, 2.786, 18.383], [8.223, 8.791, 17.973], [6.539, 7.992, 22.067], [10.232, 0.584, 17.915], [9.254, 7.12, 14.725], [5.254, 0.945, 18.427], [1.492, 2.609, 11.681], [3.472, 9.42, 12.603], [5.216, 2.686, 12.968], [5.144, 9.662, 20.275], [7.493, 6.279, 16.081], [9.873, 6.183, 16.658], [2.217, 10.136, 13.942], [5.314, 8.123, 18.27], [9.251, 0.437, 13.209], [4.484, 5.044, 14.868], [5.221, 6.381, 16.491], [2.506, 3.444, 15.473], [9.155, 1.33, 15.412], [2.616, 9.837, 20.036], [0.457, 2.649, 16.301], [1.8, 5.245, 14.467], [3.65, 0.922, 14.792], [1.519, 9.225, 15.706], [4.57, 0.33, 16.464]]}, "structure_after_r2SCAN": {"cell_angstrom": [10.5, 10.5, 29.0], "elements": "O O O O O Si Si O O O O O O O Si O O Si O O O Si Si Si Si O O Si O O O Si O Si O O O O O O O Si O O O Si O Si O O Si Si O O Si O Si O O Si Si O O O Si O Si O O Si O Si O O O O Hf Hf O Hf Hf O O O O O O O O Hf O O Hf Hf O Hf O Hf Hf O O O Hf O Hf Hf O Hf O Hf O O O O Hf O Hf Hf O Hf O Hf O Hf O O O O O O O O O O O O O O O Hf Hf Hf O O O Zr O La O O O O O Zr O La O La O O O La Zr O O Zr", "tags": "0001000011000001111000010111010011111001001001101011111011010011100111102112122122111112222121222111112112221121221212221112111222121122212121121111111111111111111111", "positions_angstrom": [[8.595, 2.858, 5.104], [7.49, 2.323, 7.414], [4.572, 2.184, 7.698], [2.879, 4.401, 12.481], [8.938, 7.068, 8.355], [7.246, 3.088, 6.005], [4.482, 1.883, 6.109], [7.182, 4.684, 6.287], [7.567, 3.542, 11.743], [2.951, 2.386, 9.954], [0.291, 10.341, 7.768], [3.583, 8.041, 5.652], [9.866, 8.601, 6.062], [5.073, 6.066, 6.216], [10.054, 2.414, 5.706], [9.78, 2.16, 11.534], [10.329, 4.544, 11.399], [4.345, 1.904, 9.311], [4.361, 0.296, 9.568], [5.875, 2.416, 5.425], [7.478, 7.368, 6.254], [3.532, 6.531, 6.256], [8.811, 2.454, 8.336], [4.353, 8.151, 11.814], [6.568, 6.095, 6.79], [8.829, 3.593, 9.442], [2.022, 9.345, 10.109], [5.954, 3.353, 11.518], [2.935, 6.519, 7.776], [3.261, 5.124, 9.964], [10.207, 0.818, 5.368], [3.209, 9.513, 6.239], [5.348, 4.878, 11.434], [0.739, 8.848, 10.94], [0.792, 9.494, 12.412], [3.213, 0.457, 17.439], [8.934, 1.11, 9.207], [2.65, 5.409, 5.442], [6.499, 6.269, 8.411], [3.506, 6.77, 12.074], [4.184, 0.282, 5.864], [2.167, 3.931, 5.983], [0.807, 5.583, 9.202], [8.343, 9.506, 7.881], [10.048, 2.59, 7.316], [7.727, 6.758, 9.406], [5.614, 2.578, 10.122], [9.527, 10.202, 8.778], [8.684, 5.852, 10.355], [0.786, 3.398, 5.28], [3.8, 5.301, 11.473], [2.914, 8.102, 16.11], [9.943, 9.471, 10.155], [4.375, 8.327, 10.185], [10.323, 5.898, 10.442], [2.064, 4.099, 7.618], [3.491, 9.454, 9.408], [6.804, 9.954, 16.178], [1.741, 9.798, 5.644], [9.03, 3.506, 11.059], [8.673, 8.107, 7.086], [3.147, 9.31, 7.842], [0.431, 7.26, 11.049], [5.774, 7.839, 12.5], [7.302, 8.181, 12.039], [3.262, 2.797, 5.578], [2.335, 5.307, 8.688], [7.251, 7.9, 10.408], [7.577, 9.727, 12.274], [8.82, 5.547, 16.927], [8.345, 7.236, 12.865], [0.245, 10.005, 6.178], [4.442, 2.64, 23.484], [4.283, 8.592, 15.426], [5.696, 2.677, 19.818], [2.0, 2.639, 23.545], [9.46, 0.929, 19.438], [3.15, 4.389, 23.119], [9.65, 7.888, 21.53], [1.651, 9.766, 18.203], [0.561, 6.138, 22.02], [9.691, 9.644, 23.481], [8.586, 3.935, 17.152], [3.032, 8.221, 17.73], [10.843, 6.12, 19.836], [8.718, 6.075, 18.49], [0.944, 6.855, 13.866], [9.69, 2.643, 23.483], [7.249, 2.641, 23.538], [3.149, 0.888, 23.118], [6.93, 0.891, 21.72], [0.488, 4.193, 14.207], [8.396, 4.39, 23.112], [4.41, 4.383, 19.397], [2.0, 9.637, 23.543], [0.563, 2.64, 22.014], [9.652, 0.897, 21.527], [8.878, 10.239, 16.297], [4.057, 1.01, 19.416], [8.265, 9.655, 19.883], [5.438, 6.19, 19.96], [1.3, 1.248, 13.64], [3.149, 7.887, 23.12], [3.206, 2.767, 19.247], [1.387, 6.123, 17.946], [5.811, 6.141, 22.01], [6.925, 4.391, 21.721], [8.396, 7.89, 23.112], [5.727, 2.208, 15.988], [4.527, 3.004, 14.624], [4.402, 0.891, 21.533], [8.294, 2.794, 19.458], [7.249, 6.141, 23.536], [4.442, 9.643, 23.49], [9.523, 7.991, 19.339], [4.401, 7.895, 21.534], [4.328, 7.842, 19.419], [8.399, 0.891, 23.11], [1.678, 0.89, 21.729], [0.565, 9.638, 22.014], [0.58, 7.99, 18.045], [9.761, 4.197, 19.38], [3.145, 5.936, 18.889], [5.812, 2.64, 22.012], [5.645, 4.377, 17.76], [0.698, 4.273, 17.932], [10.765, 2.504, 19.894], [1.676, 4.391, 21.733], [2.002, 6.138, 23.551], [4.445, 6.141, 23.487], [9.464, 8.993, 14.829], [7.25, 9.641, 23.538], [2.588, 6.493, 16.027], [10.792, 9.738, 19.838], [9.647, 4.397, 21.528], [4.398, 4.395, 21.53], [9.691, 6.14, 23.492], [8.063, 0.902, 17.892], [1.678, 7.885, 21.732], [6.862, 9.614, 18.414], [5.811, 9.642, 22.015], [6.808, 2.686, 18.024], [8.566, 8.646, 17.656], [6.927, 7.892, 21.722], [10.561, 0.494, 17.554], [9.599, 7.072, 14.448], [5.62, 0.834, 18.099], [1.585, 2.605, 11.721], [3.589, 9.375, 12.506], [5.289, 2.647, 12.797], [5.499, 9.556, 19.938], [7.89, 6.175, 15.735], [10.264, 6.06, 16.321], [2.348, 10.1, 13.865], [5.676, 8.005, 17.934], [9.311, 0.35, 12.973], [4.649, 4.993, 14.634], [5.617, 6.368, 16.107], [2.683, 3.445, 15.333], [9.236, 1.278, 15.111], [2.942, 9.776, 19.734], [0.533, 2.662, 15.902], [2.108, 5.248, 14.276], [3.837, 0.887, 14.584], [1.782, 9.182, 15.66], [4.914, 0.235, 16.163]]}, "run_times": ["melt and quench of 2 cells with the learned potential PET-MAD, 64 runs (166 atoms): 2,901 to 5,282 s each on 4 vCPUs (AMD EPYC, Intel Xeon).", "r²SCAN relaxation, 128 runs (166 atoms): 140 to 1,942 s each on 16 vCPUs (AMD EPYC, Intel Xeon).", "HSE06 single point, 4 runs (166 atoms): 425 to 568 s each on 16 vCPUs (AMD EPYC)."]}